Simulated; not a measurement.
{"formula": "CaGa2As2O7", "space_group": "R32", "property": "second-order optical susceptibility", "method": {"name": "r²SCAN perturbation theory to third order, for the electrons at low frequency with the ions held", "program": "The DFT code, with our own scripts for the figures over directions", "known_error": "In our tests on 17 crystals with gaps over 1.5 eV in r²SCAN, a main entry was typically 15% from the one measured with infrared light and at worst 3 times it, in NaNO₂, and small entries were far rougher."}, "notes": ["The response has local fields but no excitons, and keeps r²SCAN's own gap, which is about 4.4 eV on its k-mesh, though a mesh can miss the band edges.", "d is half of χ⁽²⁾, in Voigt's notation with x along a and z along c. Symmetry, and Kleinman's at low frequency, gives the entries that aren't listed, and all change sign in the inverted crystal.", "A powder's d is Kurtz and Perry's root mean square over orientations, which ignores phase matching. The largest d is a size, without its sign.", "Miller's ratio is the powder's d over the cube of the mean linear susceptibility.", "The remaining notes are on the crystal's structure and ground state.", "The gap in r²SCAN is typically 20 to 30% too narrow, by our tests."], "structure": {"cell": {"a": 5.174, "c": 23.58}, "sites": [["Ca", "3a", 0, 0, 0], ["Ga", "6c", 0, 0, 0.425], ["As", "6c", 0, 0, 0.2317], ["O", "3b", 0, 0, 0.5], ["O", "18f", 0.0264, 0.3103, 0.2704]], "relaxed_in": "r²SCAN", "starting_structure": "a calculated one from the Open Quantum Materials Database"}, "values": {"powder_d_pm_per_V": 1.66, "largest_d_with_pump_and_harmonic_polarised_alike_pm_per_V": 2.4, "light_polarised_for_that_d": "along a", "d_pm_per_V": {"d11": 2.4}, "refractive_indices_for_light_polarised": {"across c": 1.821, "along c": 1.706}, "miller_ratio_pm_per_V": 0.16}, "ground_state": {"method": "r²SCAN", "program": "dft", "energy_above_hull_meV_per_atom": 21, "magnetic_order": "none"}, "run_times": {"this_property": ["r²SCAN DFPT Raman tensors and χ⁽²⁾ with their ground state (12 atoms, 3×3×3 k-mesh, 4×4×4 k-mesh for the density and further k-points of its own for the field's response): 39 s on 16 vCPUs (AMD EPYC)."]}}